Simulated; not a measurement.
{"formula": "HoAuO3", "space_group": "P2_1/m", "property": "effective masses", "method": {"name": "r²SCAN without spin–orbit coupling or phonons, as the bare bands' conductivity masses, averaged over each edge's carriers at 300 K", "program": "Our DFT code and BoltzTraP2 26.3.1", "known_error": "We have no test on the edges of a gap that may lie between d levels, whose masses depend strongly on the functional."}, "notes": ["A carrier's mass is the harmonic mean over directions.", "The distance to the next band is the least at one k-point, among the states within 0.1 eV of the edge.", "Spin–orbit coupling on its heavy atoms can change the masses markedly.", "Real 4f levels, which are left out, can lie within the gap, and then take the place of a band edge.", "Coordinates of k are in the reciprocal axes of the conventional cell.", "The remaining notes are on the crystal's structure and ground state.", "Ho is calculated as trivalent, with its 4f electrons held in the core, so their moment and levels are left out. Its PAW file is pslibrary's, regenerated with an added f projector that was set by agreement with VASP.", "In our tests on compounds of Rh, Ir, Pd, Pt or Au with oxygen or a halogen, the gap in r²SCAN was typically 30 to 50% narrower than HSE06's, which may itself be too wide.", "The ground state's values with spin–orbit coupling are our DFT code's without it, plus the changes that VASP finds in r²SCAN, since our DFT code can't add it with our PAW files that hold 4f electrons in the core."], "caution": "Some of these results are doubtful; see the notes after them.", "structure": {"cell": {"a": 3.388, "b": 6.746, "c": 5.49, "beta": 90.62}, "sites": [["Ho", "2e", 0.2642, 0.25, 0.505], ["Au", "2a", 0, 0, 0], ["O", "2e", 0.8144, 0.25, 0.1673], ["O", "4f", 0.2462, 0.5565, 0.324]], "relaxed_in": "r²SCAN", "starting_structure": "a calculated one from the Alexandria database"}, "values": {"electron_mass_mₑ": 1.1, "electron_masses_by_direction_mₑ": {"along b": 0.89, "at 11° from [10−1]": 0.95, "at 20° from the normal to the bc plane": 2.3}, "electron_density_of_states_mass_mₑ": 1.9, "effective_density_of_conduction_states_at_300_K_per_cm3": 6.3e+19, "conduction_bottom_at": "near k = (0.21, 0, −0.5)", "distance_to_the_next_conduction_band_eV": 1.38, "hole_mass_mₑ": 1.6, "hole_masses_by_direction_mₑ": {"at 3° from [101]": 1.1, "along b": 1.1, "at 28° from a": 7.2}, "hole_density_of_states_mass_mₑ": 2.1, "effective_density_of_valence_states_at_300_K_per_cm3": 7.5e+19, "valence_top_at": "zone-boundary point k = (0, 0, 0.5)", "distance_to_the_next_valence_band_eV": 0.47}, "ground_state": {"method": "r²SCAN", "program": "our DFT code", "energy_above_hull_meV_per_atom": 0, "magnetic_order_without_4f_moments": "none"}, "notes_on_the_results": {"notes": ["The gap of these bands, 1.40 eV, is well under HSE06's with spin–orbit coupling, 2.66, so their edges may be other states than the real ones, or have other shapes.", "The remaining notes are on the crystal's structure and ground state.", "An estimate puts this formula's other structure higher. It rests on a stored DFT result in VASP's r²SCAN, shifted by a fit to the scale of our DFT code's r²SCAN. Only the shift depends on a structure that a learned potential relaxed."]}, "run_times": {"this_property": ["Our DFT code, r²SCAN single point with band energies, 2 runs (10 atoms, 84 k-points): 13 s (bands at 1 k-point) and 21 s (bands at 126 k-points) on 4 vCPUs (Intel Xeon).", "Our DFT code, r²SCAN single point with band energies, 4 runs (10 atoms, 84 k-points): from 7 s (bands at 320 k-points) to 12 s (bands at 284 k-points) on 16 vCPUs, summing to 37 s.", "BoltzTraP2, band interpolation and Boltzmann transport (10 atoms, 4 bands, 634 irreducible k-points): 9 s on 4 vCPUs (AMD EPYC).", "Together these used 13 vCPU-minutes."]}}